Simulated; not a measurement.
{"material": "amorphous B₂Sr₂O₅ on 4H-SiC", "family": "amorphous insulators on GaN and silicon carbide", "design": {"channel": "4H-SiC", "host": "Sr", "guest": "B", "share": 0.5, "nitrogen": 0}, "what": "one periodic stack of amorphous B₂Sr₂O₅ and 4H-SiC(0001), with two interfaces", "formula": "Sr24B24C120H24O72Si120", "method": "Quenched from the melt with the learned potential PET-MAD, and partly relaxed in r²SCAN with the channel's inner planes held. The barriers use this stack's line-up, HSE06 edges for the channel, and dielectric-dependent PBE0 edges for the vibrating glass. The channel is two mirrored halves, whose backs are capped with hydrogen and face each other across a gap.", "check_against_measurements": {"summary": "Barriers for holes were compared with 18 photoemission values from three groups, mostly of simple oxides on GaN. A change of insulator within one group's values was 0.63 eV off, against 1.03 eV for predicting no change, but among the metal oxides alone it was hardly better than predicting no change. Barriers for electrons failed the same check (1.6 eV off, no better than no change), and oxynitrides, the interface's own dipole and the other properties are unchecked.", "properties": {"barrier for holes": {"bar": "missed, with an error in a change of 0.63 eV, where 0.5 was allowed and predicting no change gives 1.03", "least_change_taken_as_resolved": "0.65 eV"}}, "failed": {"barrier for electrons": "an error in a change of 1.63 eV, against a bar of 0.50 and 1.60 for predicting no change"}}, "known_limit": "Against 12 measured cases on GaN and SiC, ten of this method's conduction edges were within about 0.8 eV, as often high as low. MgO's was about 3 eV too low, and that of an oxide of Al and Ti 1.5 eV too high. So a change in the barrier for electrons between insulators was no better than predicting none.", "caveats": ["By our own rule, a cell is partly crystallised if its cations' strongest Bragg peak is over half a perfect crystal's. Glassy ones have 0.15 to 0.4 of it, and some lie between.", "The hybrid's gaps of these glasses can miss those of real films by about 2 eV either way. Silica's is 9.9 eV against a measured 8.9 (Afanas'ev and Stesmans, 2000), and MgO's barriers on GaN are 2.3 eV for holes and 0.1 for electrons, against a measured 1.2 and 2.8 (Supardan and colleagues, 2019)."], "quench_ps": 13.8, "partly_crystallised": false, "strongest_bragg_peak_of_the_cations": 0.217, "barriers_ev": {"electrons": 1.809, "holes": 1.785}, "r2scan_gap_at_one_k_point_ev": 1.646, "largest_force_left_ev_angstrom": 0.188, "structure_from_learned_potential": {"lattice_angstrom": [[9.228, 5.328, 0.0], [-9.228, 5.328, 0.0], [0.0, 0.0, 49.157]], "sites_fractional": [["Si", 0.0051, 0.5051, 0.5551], ["Si", 0.1679, 0.8271, 0.5562], ["Si", 0.0009, 0.0046, 0.5587], ["Si", 0.169, 0.3359, 0.5561], ["Si", 0.3285, 0.6661, 0.5547], ["Si", 0.3287, 0.1649, 0.5596], ["Si", 0.4907, 0.5014, 0.5598], ["Si", 0.6688, 0.8449, 0.5588], ["Si", 0.4981, 0.0013, 0.55], ["Si", 0.6659, 0.3387, 0.5591], ["Si", 0.8399, 0.6722, 0.5613], ["Si", 0.8338, 0.166, 0.557], ["C", 0.1671, 0.6675, 0.5413], ["C", 0.3311, 0.0002, 0.5446], ["C", 0.167, 0.1686, 0.5447], ["C", 0.3328, 0.5023, 0.5433], ["C", 0.4991, 0.8339, 0.5442], ["C", 0.4968, 0.3357, 0.5466], ["C", 0.6658, 0.6704, 0.5489], ["C", 0.834, 0.0019, 0.5442], ["C", 0.6667, 0.1695, 0.5451], ["C", 0.8338, 0.5028, 0.5454], ["C", 0.0033, 0.8367, 0.5458], ["C", 0.9988, 0.3326, 0.5449], ["Si", 0.1661, 0.6666, 0.5046], ["Si", 0.3321, 0.0002, 0.5055], ["Si", 0.1669, 0.1669, 0.5065], ["Si", 0.3334, 0.4997, 0.5056], ["Si", 0.5002, 0.8329, 0.5053], ["Si", 0.4992, 0.3346, 0.5074], ["Si", 0.6669, 0.6673, 0.5079], ["Si", 0.8339, 1.0, 0.5062], ["Si", 0.6672, 0.1679, 0.5057], ["Si", 0.833, 0.5013, 0.5068], ["Si", 0.9999, 0.8334, 0.507], ["Si", 0.9997, 0.3326, 0.5061], ["C", 0.1667, 0.5, 0.4936], ["C", 0.3333, 0.8333, 0.4936], ["C", 0.1667, 1.0, 0.4936], ["C", 0.3333, 0.3333, 0.4936], ["C", 0.5, 0.6667, 0.4936], ["C", 0.5, 0.1667, 0.4936], ["C", 0.6667, 0.5, 0.4936], ["C", 0.8333, 0.8333, 0.4936], ["C", 0.6667, 1.0, 0.4936], ["C", 0.8333, 0.3333, 0.4936], ["C", 0.0, 0.6667, 0.4936], ["C", 0.0, 0.1667, 0.4936], ["Si", 0.1667, 0.5, 0.455], ["Si", 0.3333, 0.8333, 0.455], ["Si", 0.1667, 1.0, 0.455], ["Si", 0.3333, 0.3333, 0.455], ["Si", 0.5, 0.6667, 0.455], ["Si", 0.5, 0.1667, 0.455], ["Si", 0.6667, 0.5, 0.455], ["Si", 0.8333, 0.8333, 0.455], ["Si", 0.6667, 1.0, 0.455], ["Si", 0.8333, 0.3333, 0.455], ["Si", 0.0, 0.6667, 0.455], ["Si", 0.0, 0.1667, 0.455], ["C", 0.1667, 0.6667, 0.4422], ["C", 0.3333, 0.0, 0.4422], ["C", 0.1667, 0.1667, 0.4422], ["C", 0.3333, 0.5, 0.4422], ["C", 0.5, 0.8333, 0.4422], ["C", 0.5, 0.3333, 0.4422], ["C", 0.6667, 0.6667, 0.4422], ["C", 0.8333, 0.0, 0.4422], ["C", 0.6667, 0.1667, 0.4422], ["C", 0.8333, 0.5, 0.4422], ["C", 0.0, 0.8333, 0.4422], ["C", 0.0, 0.3333, 0.4422], ["Si", 0.1667, 0.6667, 0.4038], ["Si", 0.3333, 0.0, 0.4038], ["Si", 0.1667, 0.1667, 0.4038], ["Si", 0.3333, 0.5, 0.4038], ["Si", 0.5, 0.8333, 0.4038], ["Si", 0.5, 0.3333, 0.4038], ["Si", 0.6667, 0.6667, 0.4038], ["Si", 0.8333, 0.0, 0.4038], ["Si", 0.6667, 0.1667, 0.4038], ["Si", 0.8333, 0.5, 0.4038], ["Si", 0.0, 0.8333, 0.4038], ["Si", 0.0, 0.3333, 0.4038], ["C", 1.0, 0.5, 0.3911], ["C", 0.1667, 0.8333, 0.3911], ["C", 0.0, 0.0, 0.3911], ["C", 0.1667, 0.3333, 0.3911], ["C", 0.3333, 0.6667, 0.3911], ["C", 0.3333, 0.1667, 0.3911], ["C", 0.5, 0.5, 0.3911], ["C", 0.6667, 0.8333, 0.3911], ["C", 0.5, 1.0, 0.3911], ["C", 0.6667, 0.3333, 0.3911], ["C", 0.8333, 0.6667, 0.3911], ["C", 0.8333, 0.1667, 0.3911], ["Si", 1.0, 0.5, 0.3526], ["Si", 0.1667, 0.8333, 0.3526], ["Si", 0.0, 0.0, 0.3526], ["Si", 0.1667, 0.3333, 0.3526], ["Si", 0.3333, 0.6667, 0.3526], ["Si", 0.3333, 0.1667, 0.3526], ["Si", 0.5, 0.5, 0.3526], ["Si", 0.6667, 0.8333, 0.3526], ["Si", 0.5, 1.0, 0.3526], ["Si", 0.6667, 0.3333, 0.3526], ["Si", 0.8333, 0.6667, 0.3526], ["Si", 0.8333, 0.1667, 0.3526], ["C", 0.1667, 0.6667, 0.3398], ["C", 0.3333, 0.0, 0.3398], ["C", 0.1667, 0.1667, 0.3398], ["C", 0.3333, 0.5, 0.3398], ["C", 0.5, 0.8333, 0.3398], ["C", 0.5, 0.3333, 0.3398], ["C", 0.6667, 0.6667, 0.3398], ["C", 0.8333, 0.0, 0.3398], ["C", 0.6667, 0.1667, 0.3398], ["C", 0.8333, 0.5, 0.3398], ["C", 0.0, 0.8333, 0.3398], ["C", 0.0, 0.3333, 0.3398], ["H", 0.1667, 0.6667, 0.318], ["H", 0.3333, 0.0, 0.318], ["H", 0.1667, 0.1667, 0.318], ["H", 0.3333, 0.5, 0.318], ["H", 0.5, 0.8333, 0.318], ["H", 0.5, 0.3333, 0.318], ["H", 0.6667, 0.6667, 0.318], ["H", 0.8333, 0.0, 0.318], ["H", 0.6667, 0.1667, 0.318], ["H", 0.8333, 0.5, 0.318], ["H", 0.0, 0.8333, 0.318], ["H", 0.0, 0.3333, 0.318], ["Si", 0.997, 0.4994, 0.0004], ["Si", 0.1658, 0.8341, 0.0017], ["Si", 0.0067, 0.0077, 0.9995], ["Si", 0.1705, 0.3292, 0.0], ["Si", 0.3292, 0.6637, 0.998], ["Si", 0.3317, 0.1683, 0.0018], ["Si", 0.5086, 0.5092, 0.9987], ["Si", 0.667, 0.8429, 0.9989], ["Si", 0.4896, 0.9947, 0.0001], ["Si", 0.6705, 0.3341, 0.9989], ["Si", 0.8283, 0.6688, 0.0005], ["Si", 0.8353, 0.1738, 0.9996], ["C", 0.1644, 0.6657, 0.0126], ["C", 0.3309, 0.0012, 0.0141], ["C", 0.1677, 0.1672, 0.0149], ["C", 0.336, 0.5002, 0.0113], ["C", 0.4955, 0.8322, 0.0123], ["C", 0.504, 0.3374, 0.0112], ["C", 0.6671, 0.6744, 0.0133], ["C", 0.8376, 0.0068, 0.0116], ["C", 0.6626, 0.1639, 0.0118], ["C", 0.8317, 0.5019, 0.0129], ["C", 0.9983, 0.835, 0.0119], ["C", 0.0038, 0.3358, 0.0127], ["Si", 0.1664, 0.666, 0.0511], ["Si", 0.3331, 0.0001, 0.0519], ["Si", 0.1664, 0.1667, 0.0521], ["Si", 0.3342, 0.5003, 0.0505], ["Si", 0.4991, 0.8328, 0.0508], ["Si", 0.5013, 0.3347, 0.0507], ["Si", 0.6663, 0.6681, 0.0512], ["Si", 0.8343, 0.0015, 0.0507], ["Si", 0.6656, 0.1657, 0.0508], ["Si", 0.8327, 0.5002, 0.0512], ["Si", 0.9994, 0.8337, 0.0511], ["Si", 0.001, 0.3336, 0.0511], ["C", 0.1667, 0.5, 0.0639], ["C", 0.3333, 0.8333, 0.0639], ["C", 0.1667, 1.0, 0.0639], ["C", 0.3333, 0.3333, 0.0639], ["C", 0.5, 0.6667, 0.0639], ["C", 0.5, 0.1667, 0.0639], ["C", 0.6667, 0.5, 0.0639], ["C", 0.8333, 0.8333, 0.0639], ["C", 0.6667, 1.0, 0.0639], ["C", 0.8333, 0.3333, 0.0639], ["C", 0.0, 0.6667, 0.0639], ["C", 0.0, 0.1667, 0.0639], ["Si", 0.1667, 0.5, 0.1024], ["Si", 0.3333, 0.8333, 0.1024], ["Si", 0.1667, 1.0, 0.1024], ["Si", 0.3333, 0.3333, 0.1024], ["Si", 0.5, 0.6667, 0.1024], ["Si", 0.5, 0.1667, 0.1024], ["Si", 0.6667, 0.5, 0.1024], ["Si", 0.8333, 0.8333, 0.1024], ["Si", 0.6667, 1.0, 0.1024], ["Si", 0.8333, 0.3333, 0.1024], ["Si", 0.0, 0.6667, 0.1024], ["Si", 0.0, 0.1667, 0.1024], ["C", 0.1667, 0.6667, 0.1153], ["C", 0.3333, 0.0, 0.1153], ["C", 0.1667, 0.1667, 0.1153], ["C", 0.3333, 0.5, 0.1153], ["C", 0.5, 0.8333, 0.1153], ["C", 0.5, 0.3333, 0.1153], ["C", 0.6667, 0.6667, 0.1153], ["C", 0.8333, 0.0, 0.1153], ["C", 0.6667, 0.1667, 0.1153], ["C", 0.8333, 0.5, 0.1153], ["C", 0.0, 0.8333, 0.1153], ["C", 0.0, 0.3333, 0.1153], ["Si", 0.1667, 0.6667, 0.1537], ["Si", 0.3333, 0.0, 0.1537], ["Si", 0.1667, 0.1667, 0.1537], ["Si", 0.3333, 0.5, 0.1537], ["Si", 0.5, 0.8333, 0.1537], ["Si", 0.5, 0.3333, 0.1537], ["Si", 0.6667, 0.6667, 0.1537], ["Si", 0.8333, 0.0, 0.1537], ["Si", 0.6667, 0.1667, 0.1537], ["Si", 0.8333, 0.5, 0.1537], ["Si", 0.0, 0.8333, 0.1537], ["Si", 0.0, 0.3333, 0.1537], ["C", 1.0, 0.5, 0.1664], ["C", 0.1667, 0.8333, 0.1664], ["C", 0.0, 0.0, 0.1664], ["C", 0.1667, 0.3333, 0.1664], ["C", 0.3333, 0.6667, 0.1664], ["C", 0.3333, 0.1667, 0.1664], ["C", 0.5, 0.5, 0.1664], ["C", 0.6667, 0.8333, 0.1664], ["C", 0.5, 1.0, 0.1664], ["C", 0.6667, 0.3333, 0.1664], ["C", 0.8333, 0.6667, 0.1664], ["C", 0.8333, 0.1667, 0.1664], ["Si", 1.0, 0.5, 0.2049], ["Si", 0.1667, 0.8333, 0.2049], ["Si", 0.0, 0.0, 0.2049], ["Si", 0.1667, 0.3333, 0.2049], ["Si", 0.3333, 0.6667, 0.2049], ["Si", 0.3333, 0.1667, 0.2049], ["Si", 0.5, 0.5, 0.2049], ["Si", 0.6667, 0.8333, 0.2049], ["Si", 0.5, 1.0, 0.2049], ["Si", 0.6667, 0.3333, 0.2049], ["Si", 0.8333, 0.6667, 0.2049], ["Si", 0.8333, 0.1667, 0.2049], ["C", 0.1667, 0.6667, 0.2177], ["C", 0.3333, 0.0, 0.2177], ["C", 0.1667, 0.1667, 0.2177], ["C", 0.3333, 0.5, 0.2177], ["C", 0.5, 0.8333, 0.2177], ["C", 0.5, 0.3333, 0.2177], ["C", 0.6667, 0.6667, 0.2177], ["C", 0.8333, 0.0, 0.2177], ["C", 0.6667, 0.1667, 0.2177], ["C", 0.8333, 0.5, 0.2177], ["C", 0.0, 0.8333, 0.2177], ["C", 0.0, 0.3333, 0.2177], ["H", 0.1667, 0.6667, 0.2395], ["H", 0.3333, 0.0, 0.2395], ["H", 0.1667, 0.1667, 0.2395], ["H", 0.3333, 0.5, 0.2395], ["H", 0.5, 0.8333, 0.2395], ["H", 0.5, 0.3333, 0.2395], ["H", 0.6667, 0.6667, 0.2395], ["H", 0.8333, 0.0, 0.2395], ["H", 0.6667, 0.1667, 0.2395], ["H", 0.8333, 0.5, 0.2395], ["H", 0.0, 0.8333, 0.2395], ["H", 0.0, 0.3333, 0.2395], ["Sr", 0.5916, 0.0825, 0.8195], ["B", 0.3051, 0.8964, 0.9536], ["O", 0.7631, 0.3541, 0.7522], ["O", 0.3189, 0.9834, 0.6541], ["O", 0.3084, 0.66, 0.5876], ["O", 0.2058, 0.1269, 0.6536], ["Sr", 0.5194, 0.5868, 0.6813], ["O", 0.5428, 0.1764, 0.7747], ["O", 0.7469, 0.147, 0.8618], ["O", 0.6862, 0.2822, 0.892], ["O", 0.9035, 0.8874, 0.6585], ["O", 0.209, 0.1669, 0.9287], ["Sr", 0.38, 0.5762, 0.7565], ["B", 0.6774, 0.638, 0.9529], ["Sr", 0.468, 0.1664, 0.9269], ["O", 0.8543, 0.3469, 0.9275], ["O", 0.8793, 0.9362, 0.7449], ["Sr", 0.2617, 0.6826, 0.8414], ["B", 0.1559, 0.5133, 0.6346], ["B", 0.7902, 0.9172, 0.6614], ["O", 0.178, 0.2986, 0.9671], ["B", 0.1157, 0.4022, 0.8029], ["O", 0.6683, 0.3374, 0.5915], ["Sr", 0.5507, 0.9809, 0.6636], ["O", 0.1141, 0.028, 0.7622], ["O", 0.0035, 0.9798, 0.9055], ["B", 0.6919, 0.2391, 0.7701], ["Sr", 0.8745, 0.6724, 0.6896], ["B", 0.3086, 0.4637, 0.6032], ["O", 0.4453, 0.9746, 0.9665], ["Sr", 0.8636, 0.491, 0.6204], ["O", 0.6981, 0.3326, 0.9655], ["B", 0.6863, 0.0268, 0.6007], ["Sr", 0.4879, 0.2231, 0.6268], ["O", 0.6872, 0.7473, 0.853], ["O", 0.5283, 0.8268, 0.8295], ["O", 0.0512, 0.2222, 0.9037], ["O", 0.1697, 0.534, 0.883], ["O", 0.9691, 0.4752, 0.9673], ["Sr", 0.4541, 0.2048, 0.7292], ["O", 0.67, 0.864, 0.9666], ["O", 0.1685, 0.6466, 0.6271], ["O", 0.6894, 0.6947, 0.9283], ["O", 0.3667, 0.5394, 0.8588], ["B", 0.6892, 0.1492, 0.8861], ["O", 0.2956, 0.7778, 0.7617], ["O", 0.1401, 0.445, 0.7759], ["O", 0.6469, 0.8188, 0.66], ["O", 0.5459, 0.5368, 0.9655], ["O", 0.0824, 0.4766, 0.8214], ["B", 0.6463, 0.3661, 0.6832], ["B", 0.2643, 0.046, 0.67], ["O", 0.2766, 0.4928, 0.629], ["B", 0.7888, 0.3953, 0.9083], ["O", 0.0456, 0.5322, 0.5874], ["O", 0.6591, 0.8926, 0.5905], ["B", 0.0903, 0.1221, 0.9106], ["B", 0.1891, 0.3748, 0.7048], ["Sr", 0.0309, 0.573, 0.7509], ["O", 0.8647, 0.681, 0.5936], ["O", 0.4314, 0.3812, 0.7594], ["Sr", 0.019, 0.292, 0.8571], ["Sr", 0.0159, 0.05, 0.7005], ["O", 0.8171, 0.1511, 0.5907], ["B", 0.185, 0.1661, 0.9571], ["O", 0.0313, 0.4078, 0.6448], ["B", 0.8377, 0.3427, 0.9566], ["O", 0.1848, 0.3549, 0.5897], ["B", 0.7397, 0.8092, 0.7391], ["B", 0.3046, 0.542, 0.8829], ["O", 0.809, 0.6706, 0.9669], ["B", 0.6058, 0.7837, 0.8415], ["Sr", 0.9737, 0.1816, 0.7665], ["O", 0.3121, 0.164, 0.9688], ["O", 0.9978, 0.0172, 0.591], ["Sr", 0.5861, 0.5528, 0.887], ["O", 0.9571, 0.7637, 0.7539], ["O", 0.9873, 0.5586, 0.7052], ["O", 0.6294, 0.043, 0.9054], ["O", 0.4217, 0.2724, 0.8837], ["O", 0.6225, 0.4398, 0.7037], ["O", 0.6405, 0.7474, 0.7587], ["O", 0.1763, 0.8396, 0.9681], ["B", 0.3042, 0.8434, 0.7835], ["O", 0.3141, 0.137, 0.5916], ["O", 0.2481, 0.0495, 0.6969], ["Sr", 0.4863, 0.7917, 0.9306], ["O", 0.185, 0.2972, 0.6799], ["O", 0.1151, 0.2745, 0.8098], ["O", 0.8401, 0.2083, 0.9665], ["O", 0.4447, 0.4973, 0.593], ["O", 0.4168, 0.3561, 0.6592], ["O", 0.3024, 0.5051, 0.7098], ["Sr", 0.31, 0.2018, 0.7926], ["Sr", 0.6844, 0.5348, 0.7526], ["O", 0.064, 0.2929, 0.7192], ["O", 0.6022, 0.0473, 0.6176], ["Sr", 0.1434, 0.4512, 0.932], ["O", 0.3103, 0.8966, 0.8068], ["O", 0.8135, 0.5295, 0.9057], ["O", 0.1854, 0.7986, 0.5888], ["O", 0.7665, 0.1843, 0.784], ["O", 0.0405, 0.0354, 0.9663], ["O", 0.7268, 0.7508, 0.7139], ["Sr", 0.8284, 0.0347, 0.9306], ["B", 0.4309, 0.2345, 0.86], ["O", 0.314, 0.6553, 0.9655], ["Sr", 0.9829, 0.7693, 0.9267], ["Sr", 0.8926, 0.3303, 0.6893], ["B", 0.2792, 0.271, 0.6647], ["O", 0.7286, 0.4433, 0.6609], ["O", 0.4402, 0.1985, 0.836], ["Sr", 0.0895, 0.9056, 0.6201], ["Sr", 0.0092, 0.179, 0.6276], ["B", 0.1819, 0.6639, 0.5979], ["O", 0.3023, 0.8922, 0.9266], ["B", 0.9918, 0.9038, 0.7553], ["O", 0.3778, 0.5643, 0.9072], ["O", 0.8327, 0.0645, 0.6673], ["O", 0.6065, 0.2207, 0.6852]]}, "structure_after_r2scan": {"lattice_angstrom": [[9.228, 5.328, 0.0], [-9.228, 5.328, 0.0], [0.0, 0.0, 49.157]], "sites_fractional": [["Si", 0.0036, 0.5034, 0.5556], ["Si", 0.1675, 0.8257, 0.5566], ["Si", 0.0004, 0.0021, 0.5587], ["Si", 0.1685, 0.334, 0.5561], ["Si", 0.3278, 0.6646, 0.555], ["Si", 0.3292, 0.1639, 0.5596], ["Si", 0.4905, 0.4993, 0.5598], ["Si", 0.6684, 0.8427, 0.5588], ["Si", 0.4978, 0.9998, 0.5504], ["Si", 0.6647, 0.3361, 0.5595], ["Si", 0.8378, 0.6685, 0.5613], ["Si", 0.8333, 0.1641, 0.5571], ["C", 0.1662, 0.6658, 0.5415], ["C", 0.3309, 0.9986, 0.5446], ["C", 0.1665, 0.1668, 0.5447], ["C", 0.3324, 0.501, 0.5434], ["C", 0.4986, 0.8324, 0.5442], ["C", 0.497, 0.3345, 0.5466], ["C", 0.665, 0.6687, 0.5489], ["C", 0.8339, 0.0003, 0.5442], ["C", 0.6664, 0.168, 0.5452], ["C", 0.8325, 0.5002, 0.5455], ["C", 0.0022, 0.8343, 0.546], ["C", 0.9985, 0.3316, 0.5451], ["Si", 0.1659, 0.6663, 0.5048], ["Si", 0.3321, 0.9998, 0.5057], ["Si", 0.1668, 0.1667, 0.5066], ["Si", 0.3332, 0.4996, 0.5058], ["Si", 0.4998, 0.8326, 0.5054], ["Si", 0.4992, 0.3344, 0.5075], ["Si", 0.6668, 0.6669, 0.508], ["Si", 0.834, 0.9997, 0.5063], ["Si", 0.667, 0.1675, 0.5058], ["Si", 0.8328, 0.5007, 0.507], ["Si", 0.0, 0.833, 0.5072], ["Si", 0.9996, 0.3323, 0.5063], ["C", 0.1667, 0.5, 0.4936], ["C", 0.3333, 0.8333, 0.4936], ["C", 0.1667, 1.0, 0.4936], ["C", 0.3333, 0.3333, 0.4936], ["C", 0.5, 0.6667, 0.4936], ["C", 0.5, 0.1667, 0.4936], ["C", 0.6667, 0.5, 0.4936], ["C", 0.8333, 0.8333, 0.4936], ["C", 0.6667, 1.0, 0.4936], ["C", 0.8333, 0.3333, 0.4936], ["C", 0.0, 0.6667, 0.4936], ["C", 0.0, 0.1667, 0.4936], ["Si", 0.1667, 0.5, 0.455], ["Si", 0.3333, 0.8333, 0.455], ["Si", 0.1667, 1.0, 0.455], ["Si", 0.3333, 0.3333, 0.455], ["Si", 0.5, 0.6667, 0.455], ["Si", 0.5, 0.1667, 0.455], ["Si", 0.6667, 0.5, 0.455], ["Si", 0.8333, 0.8333, 0.455], ["Si", 0.6667, 1.0, 0.455], ["Si", 0.8333, 0.3333, 0.455], ["Si", 0.0, 0.6667, 0.455], ["Si", 0.0, 0.1667, 0.455], ["C", 0.1667, 0.6667, 0.4422], ["C", 0.3333, 0.0, 0.4422], ["C", 0.1667, 0.1667, 0.4422], ["C", 0.3333, 0.5, 0.4422], ["C", 0.5, 0.8333, 0.4422], ["C", 0.5, 0.3333, 0.4422], ["C", 0.6667, 0.6667, 0.4422], ["C", 0.8333, 0.0, 0.4422], ["C", 0.6667, 0.1667, 0.4422], ["C", 0.8333, 0.5, 0.4422], ["C", 0.0, 0.8333, 0.4422], ["C", 0.0, 0.3333, 0.4422], ["Si", 0.1667, 0.6667, 0.4038], ["Si", 0.3333, 0.0, 0.4038], ["Si", 0.1667, 0.1667, 0.4038], ["Si", 0.3333, 0.5, 0.4038], ["Si", 0.5, 0.8333, 0.4038], ["Si", 0.5, 0.3333, 0.4038], ["Si", 0.6667, 0.6667, 0.4038], ["Si", 0.8333, 0.0, 0.4038], ["Si", 0.6667, 0.1667, 0.4038], ["Si", 0.8333, 0.5, 0.4038], ["Si", 0.0, 0.8333, 0.4038], ["Si", 0.0, 0.3333, 0.4038], ["C", 1.0, 0.5, 0.3911], ["C", 0.1667, 0.8333, 0.3911], ["C", 0.0, 0.0, 0.3911], ["C", 0.1667, 0.3333, 0.3911], ["C", 0.3333, 0.6667, 0.3911], ["C", 0.3333, 0.1667, 0.3911], ["C", 0.5, 0.5, 0.3911], ["C", 0.6667, 0.8333, 0.3911], ["C", 0.5, 1.0, 0.3911], ["C", 0.6667, 0.3333, 0.3911], ["C", 0.8333, 0.6667, 0.3911], ["C", 0.8333, 0.1667, 0.3911], ["Si", 1.0, 0.5, 0.3526], ["Si", 0.1667, 0.8333, 0.3526], ["Si", 0.0, 0.0, 0.3526], ["Si", 0.1667, 0.3333, 0.3526], ["Si", 0.3333, 0.6667, 0.3526], ["Si", 0.3333, 0.1667, 0.3526], ["Si", 0.5, 0.5, 0.3526], ["Si", 0.6667, 0.8333, 0.3526], ["Si", 0.5, 1.0, 0.3526], ["Si", 0.6667, 0.3333, 0.3526], ["Si", 0.8333, 0.6667, 0.3526], ["Si", 0.8333, 0.1667, 0.3526], ["C", 0.1667, 0.6667, 0.3398], ["C", 0.3333, 0.0, 0.3398], ["C", 0.1667, 0.1667, 0.3398], ["C", 0.3333, 0.5, 0.3398], ["C", 0.5, 0.8333, 0.3398], ["C", 0.5, 0.3333, 0.3398], ["C", 0.6667, 0.6667, 0.3398], ["C", 0.8333, 0.0, 0.3398], ["C", 0.6667, 0.1667, 0.3398], ["C", 0.8333, 0.5, 0.3398], ["C", 0.0, 0.8333, 0.3398], ["C", 0.0, 0.3333, 0.3398], ["H", 0.1667, 0.6667, 0.318], ["H", 0.3333, 0.0, 0.318], ["H", 0.1667, 0.1667, 0.318], ["H", 0.3333, 0.5, 0.318], ["H", 0.5, 0.8333, 0.318], ["H", 0.5, 0.3333, 0.318], ["H", 0.6667, 0.6667, 0.318], ["H", 0.8333, 0.0, 0.318], ["H", 0.6667, 0.1667, 0.318], ["H", 0.8333, 0.5, 0.318], ["H", 0.0, 0.8333, 0.318], ["H", 0.0, 0.3333, 0.318], ["Si", 0.9973, 0.4976, 0.0003], ["Si", 0.1659, 0.8322, 0.0019], ["Si", 0.0069, 0.0057, 0.9998], ["Si", 0.1707, 0.3277, 0.0002], ["Si", 0.3287, 0.6617, 0.9983], ["Si", 0.3324, 0.1668, 0.0022], ["Si", 0.5087, 0.5075, 0.9989], ["Si", 0.6668, 0.84, 0.9993], ["Si", 0.49, 0.9932, 0.0003], ["Si", 0.6706, 0.3322, 0.999], ["Si", 0.8288, 0.6671, 0.0009], ["Si", 0.8351, 0.1714, 0.9999], ["C", 0.1642, 0.6641, 0.0127], ["C", 0.3311, 0.9998, 0.0141], ["C", 0.1681, 0.1659, 0.015], ["C", 0.3362, 0.4988, 0.0114], ["C", 0.4957, 0.8307, 0.0123], ["C", 0.5044, 0.3359, 0.0112], ["C", 0.6674, 0.6723, 0.0135], ["C", 0.8376, 0.0048, 0.0117], ["C", 0.6626, 0.1623, 0.012], ["C", 0.8321, 0.5005, 0.0128], ["C", 0.9987, 0.8335, 0.012], ["C", 0.004, 0.3343, 0.0127], ["Si", 0.1661, 0.6656, 0.0511], ["Si", 0.3331, 0.9998, 0.0519], ["Si", 0.1663, 0.1664, 0.0521], ["Si", 0.3342, 0.5, 0.0505], ["Si", 0.4989, 0.8324, 0.0508], ["Si", 0.5015, 0.3344, 0.0507], ["Si", 0.6663, 0.6677, 0.0513], ["Si", 0.8344, 0.0012, 0.0507], ["Si", 0.6654, 0.1653, 0.0508], ["Si", 0.8328, 0.5, 0.0512], ["Si", 0.9994, 0.8334, 0.0511], ["Si", 0.0013, 0.3334, 0.0511], ["C", 0.1667, 0.5, 0.0639], ["C", 0.3333, 0.8333, 0.0639], ["C", 0.1667, 1.0, 0.0639], ["C", 0.3333, 0.3333, 0.0639], ["C", 0.5, 0.6667, 0.0639], ["C", 0.5, 0.1667, 0.0639], ["C", 0.6667, 0.5, 0.0639], ["C", 0.8333, 0.8333, 0.0639], ["C", 0.6667, 1.0, 0.0639], ["C", 0.8333, 0.3333, 0.0639], ["C", 0.0, 0.6667, 0.0639], ["C", 0.0, 0.1667, 0.0639], ["Si", 0.1667, 0.5, 0.1024], ["Si", 0.3333, 0.8333, 0.1024], ["Si", 0.1667, 1.0, 0.1024], ["Si", 0.3333, 0.3333, 0.1024], ["Si", 0.5, 0.6667, 0.1024], ["Si", 0.5, 0.1667, 0.1024], ["Si", 0.6667, 0.5, 0.1024], ["Si", 0.8333, 0.8333, 0.1024], ["Si", 0.6667, 1.0, 0.1024], ["Si", 0.8333, 0.3333, 0.1024], ["Si", 0.0, 0.6667, 0.1024], ["Si", 0.0, 0.1667, 0.1024], ["C", 0.1667, 0.6667, 0.1153], ["C", 0.3333, 0.0, 0.1153], ["C", 0.1667, 0.1667, 0.1153], ["C", 0.3333, 0.5, 0.1153], ["C", 0.5, 0.8333, 0.1153], ["C", 0.5, 0.3333, 0.1153], ["C", 0.6667, 0.6667, 0.1153], ["C", 0.8333, 0.0, 0.1153], ["C", 0.6667, 0.1667, 0.1153], ["C", 0.8333, 0.5, 0.1153], ["C", 0.0, 0.8333, 0.1153], ["C", 0.0, 0.3333, 0.1153], ["Si", 0.1667, 0.6667, 0.1537], ["Si", 0.3333, 0.0, 0.1537], ["Si", 0.1667, 0.1667, 0.1537], ["Si", 0.3333, 0.5, 0.1537], ["Si", 0.5, 0.8333, 0.1537], ["Si", 0.5, 0.3333, 0.1537], ["Si", 0.6667, 0.6667, 0.1537], ["Si", 0.8333, 0.0, 0.1537], ["Si", 0.6667, 0.1667, 0.1537], ["Si", 0.8333, 0.5, 0.1537], ["Si", 0.0, 0.8333, 0.1537], ["Si", 0.0, 0.3333, 0.1537], ["C", 1.0, 0.5, 0.1664], ["C", 0.1667, 0.8333, 0.1664], ["C", 0.0, 0.0, 0.1664], ["C", 0.1667, 0.3333, 0.1664], ["C", 0.3333, 0.6667, 0.1664], ["C", 0.3333, 0.1667, 0.1664], ["C", 0.5, 0.5, 0.1664], ["C", 0.6667, 0.8333, 0.1664], ["C", 0.5, 1.0, 0.1664], ["C", 0.6667, 0.3333, 0.1664], ["C", 0.8333, 0.6667, 0.1664], ["C", 0.8333, 0.1667, 0.1664], ["Si", 1.0, 0.5, 0.2049], ["Si", 0.1667, 0.8333, 0.2049], ["Si", 0.0, 0.0, 0.2049], ["Si", 0.1667, 0.3333, 0.2049], ["Si", 0.3333, 0.6667, 0.2049], ["Si", 0.3333, 0.1667, 0.2049], ["Si", 0.5, 0.5, 0.2049], ["Si", 0.6667, 0.8333, 0.2049], ["Si", 0.5, 1.0, 0.2049], ["Si", 0.6667, 0.3333, 0.2049], ["Si", 0.8333, 0.6667, 0.2049], ["Si", 0.8333, 0.1667, 0.2049], ["C", 0.1667, 0.6667, 0.2177], ["C", 0.3333, 0.0, 0.2177], ["C", 0.1667, 0.1667, 0.2177], ["C", 0.3333, 0.5, 0.2177], ["C", 0.5, 0.8333, 0.2177], ["C", 0.5, 0.3333, 0.2177], ["C", 0.6667, 0.6667, 0.2177], ["C", 0.8333, 0.0, 0.2177], ["C", 0.6667, 0.1667, 0.2177], ["C", 0.8333, 0.5, 0.2177], ["C", 0.0, 0.8333, 0.2177], ["C", 0.0, 0.3333, 0.2177], ["H", 0.1667, 0.6667, 0.2395], ["H", 0.3333, 0.0, 0.2395], ["H", 0.1667, 0.1667, 0.2395], ["H", 0.3333, 0.5, 0.2395], ["H", 0.5, 0.8333, 0.2395], ["H", 0.5, 0.3333, 0.2395], ["H", 0.6667, 0.6667, 0.2395], ["H", 0.8333, 0.0, 0.2395], ["H", 0.6667, 0.1667, 0.2395], ["H", 0.8333, 0.5, 0.2395], ["H", 0.0, 0.8333, 0.2395], ["H", 0.0, 0.3333, 0.2395], ["Sr", 0.6033, 0.0668, 0.8203], ["B", 0.3049, 0.8905, 0.9538], ["O", 0.8225, 0.3348, 0.755], ["O", 0.3165, 0.96, 0.6538], ["O", 0.3066, 0.6581, 0.5878], ["O", 0.1975, 0.0989, 0.6525], ["Sr", 0.5377, 0.559, 0.6834], ["O", 0.5848, 0.1909, 0.774], ["O", 0.7505, 0.1317, 0.8628], ["O", 0.6872, 0.2697, 0.8917], ["O", 0.8866, 0.836, 0.6577], ["O", 0.213, 0.1639, 0.929], ["Sr", 0.3912, 0.5352, 0.7572], ["B", 0.6793, 0.637, 0.9532], ["Sr", 0.4679, 0.1606, 0.928], ["O", 0.8539, 0.339, 0.9275], ["O", 0.8881, 0.8968, 0.749], ["Sr", 0.2635, 0.6655, 0.8404], ["B", 0.1554, 0.5065, 0.6344], ["B", 0.7783, 0.8738, 0.659], ["O", 0.1789, 0.2958, 0.9672], ["B", 0.1256, 0.3721, 0.8037], ["O", 0.6651, 0.332, 0.592], ["Sr", 0.541, 0.9438, 0.6629], ["O", 0.1318, 0.9896, 0.7618], ["O", 0.0113, 0.9714, 0.9058], ["B", 0.7269, 0.2183, 0.7706], ["Sr", 0.9004, 0.6514, 0.6944], ["B", 0.3092, 0.4576, 0.6034], ["O", 0.4451, 0.9713, 0.9667], ["Sr", 0.8563, 0.4822, 0.6218], ["O", 0.6981, 0.3285, 0.9655], ["B", 0.6873, 0.0224, 0.6009], ["Sr", 0.4823, 0.1974, 0.6272], ["O", 0.6931, 0.7248, 0.8497], ["O", 0.5309, 0.8079, 0.8285], ["O", 0.0485, 0.2105, 0.905], ["O", 0.1741, 0.5219, 0.8824], ["O", 0.9691, 0.4713, 0.9672], ["Sr", 0.4182, 0.1636, 0.728], ["O", 0.6696, 0.8566, 0.967], ["O", 0.1681, 0.6406, 0.6275], ["O", 0.6933, 0.6926, 0.9283], ["O", 0.3814, 0.5418, 0.8595], ["B", 0.691, 0.1363, 0.8868], ["O", 0.3224, 0.753, 0.7626], ["O", 0.1547, 0.4141, 0.7769], ["O", 0.6335, 0.7801, 0.6583], ["O", 0.5471, 0.5364, 0.9656], ["O", 0.0929, 0.4497, 0.8217], ["B", 0.6499, 0.3347, 0.6872], ["B", 0.2501, 0.0125, 0.669], ["O", 0.2776, 0.4877, 0.6291], ["B", 0.7881, 0.3846, 0.908], ["O", 0.0416, 0.5299, 0.5879], ["O", 0.6592, 0.8885, 0.5906], ["B", 0.0933, 0.1138, 0.9112], ["B", 0.1872, 0.337, 0.7047], ["Sr", 0.0602, 0.5481, 0.749], ["O", 0.8588, 0.6722, 0.5936], ["O", 0.4182, 0.3299, 0.762], ["Sr", 0.0214, 0.2719, 0.8582], ["Sr", 0.9882, 0.008, 0.6989], ["O", 0.8166, 0.1479, 0.5908], ["B", 0.1874, 0.1638, 0.9574], ["O", 0.0292, 0.3983, 0.6436], ["B", 0.8377, 0.3375, 0.9566], ["O", 0.1849, 0.351, 0.5897], ["B", 0.7567, 0.772, 0.7385], ["B", 0.3118, 0.5362, 0.8832], ["O", 0.8102, 0.6694, 0.9672], ["B", 0.6081, 0.761, 0.8395], ["Sr", 0.9857, 0.1542, 0.7662], ["O", 0.3138, 0.1623, 0.9691], ["O", 0.9957, 0.0097, 0.5912], ["Sr", 0.5923, 0.5479, 0.8874], ["O", 0.977, 0.7312, 0.7488], ["O", 0.0153, 0.5297, 0.7037], ["O", 0.6305, 0.032, 0.9063], ["O", 0.4258, 0.2684, 0.8839], ["O", 0.629, 0.4053, 0.709], ["O", 0.6523, 0.6793, 0.7552], ["O", 0.1762, 0.836, 0.9682], ["B", 0.3253, 0.8282, 0.7825], ["O", 0.3164, 0.138, 0.5915], ["O", 0.2183, 0.0037, 0.6956], ["Sr", 0.4863, 0.7827, 0.9314], ["O", 0.1699, 0.2662, 0.6783], ["O", 0.1201, 0.2427, 0.8115], ["O", 0.8403, 0.2038, 0.9667], ["O", 0.4449, 0.4939, 0.593], ["O", 0.4102, 0.3203, 0.6631], ["O", 0.311, 0.4567, 0.7108], ["Sr", 0.3012, 0.1566, 0.7957], ["Sr", 0.6781, 0.4586, 0.7591], ["O", 0.0635, 0.2571, 0.7196], ["O", 0.6042, 0.0414, 0.6184], ["Sr", 0.1435, 0.443, 0.9322], ["O", 0.3264, 0.8938, 0.8041], ["O", 0.8115, 0.5184, 0.9053], ["O", 0.1838, 0.796, 0.5893], ["O", 0.7704, 0.1335, 0.7844], ["O", 0.042, 0.0334, 0.9665], ["O", 0.756, 0.7614, 0.7109], ["Sr", 0.8312, 0.0248, 0.9319], ["B", 0.4386, 0.2208, 0.8614], ["O", 0.3115, 0.6514, 0.9657], ["Sr", 0.9848, 0.7587, 0.9275], ["Sr", 0.8965, 0.303, 0.6882], ["B", 0.2689, 0.2394, 0.6649], ["O", 0.732, 0.4181, 0.6653], ["O", 0.4486, 0.1732, 0.8385], ["Sr", 0.0654, 0.8794, 0.6203], ["Sr", 0.01, 0.1724, 0.6268], ["B", 0.1802, 0.6605, 0.5983], ["O", 0.3021, 0.885, 0.9269], ["B", 0.0068, 0.8684, 0.7542], ["O", 0.3801, 0.5551, 0.9079], ["O", 0.8273, 0.0249, 0.6634], ["O", 0.6054, 0.1884, 0.6882]]}, "definitions": "The barrier for holes is the channel's valence edge less the insulator's, and that for electrons is the insulator's conduction edge less the channel's. By our own rule, the glass's valence edge passes over one filled level for every 20 anions, which in oxides usually puts it 0.2 to 0.7 eV under the highest, and with nitrogen can put it further. Its conduction edge passes over up to as many empty levels that are spread over fewer than ten atoms.", "run_times": ["r²SCAN and HSE06 on the channel's crystal (8 atoms): 8 s on 16 vCPUs (Intel Xeon).", "melt, quench and vibrations of the glass with PET-MAD, 6 runs (117 atoms): 2,378 to 2,568 s each on 4 vCPUs (AMD EPYC).", "r²SCAN relaxation of the glass in the DFT code, 6 runs (117 atoms): 240 to 799 s each on 16 vCPUs (AMD EPYC, Intel Xeon).", "levels of the glass in the DFT code, once with HSE06 and twice with dielectric-dependent PBE0, 6 runs (117 atoms): 255 to 711 s each on 16 vCPUs (AMD EPYC, Intel Xeon).", "melt and quench of the insulator on the channel with PET-MAD, 10 runs (288 atoms): 840 to 2,467 s each on 16 vCPUs (AMD EPYC, Intel Xeon).", "r²SCAN relaxation of the stack in the DFT code, 10 runs (384 atoms): 297 to 663 s each on 16 vCPUs (AMD EPYC, Intel Xeon)."]}